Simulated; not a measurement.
{"formula": "Cs2Mg3VF12", "space_group": "C2/m", "property": "effective masses", "method": {"name": "r²SCAN+U without spin–orbit coupling or phonons, as the bare bands' conductivity masses, averaged over each edge's carriers at 300 K", "program": "The DFT code and BoltzTraP2 26.3.1"}, "notes": ["A carrier's mass is the harmonic mean over directions.", "The distance to the next band is the least at one k-point, among the states within 0.1 eV of the edge.", "A density-of-states mass is that of one band with both spins which would hold as many carriers.", "The moments are held in their order, which a real crystal may have lost at 300 K. Another order, even of nearly the same energy, can halve or double a heavy mass.", "Values are capped at 50 mₑ. A heavier mass is only rough, and the interpolation's noise can make it far too light.", "These masses can depend strongly on the U, and with the same U two codes differed by a quarter in one of our tests. Real carriers in such a crystal may hop as small polarons, which are left out.", "Coordinates of k are in the reciprocal axes of the conventional cell.", "The remaining notes are on the crystal's structure and ground state.", "In our tests on five chlorides and bromides, the gap in r²SCAN with a U was up to 1.5 eV too narrow. We have tested no fluoride, whose gap may be several eV too narrow.", "r²SCAN+U can choose the wrong magnetic order, or give one to a crystal that really has none.", "A U can give moments to a compound with one d electron that really has none, as it does the metal SrVO₃, and VO₂, whose ions really pair.", "With a U, an order of the d orbitals can distort a crystal far more than it really does."], "caution": "Some of these results are doubtful; see the notes after them.", "values": {"electron_mass_mₑ": "over 50", "electron_masses_by_direction_mₑ": {"at 13° from the normal to the ab plane": "over 50", "at 13° from a": "over 50", "along b": "over 50"}, "electron_density_of_states_mass_mₑ": 22, "effective_density_of_conduction_states_at_300_K_per_cm3": 2.6e+21, "conduction_bottom_at": "zone-boundary point k = (1, 0, 0)", "distance_to_the_next_conduction_band_of_its_spin_eV": 0.0, "distance_to_the_conduction_bottom_of_the_other_spin_eV": 0.74, "hole_mass_mₑ": "over 50", "hole_masses_by_direction_mₑ": {"at 6° from the normal to the ab plane": "over 50", "along b": "over 50", "at 6° from a": "over 50"}, "hole_density_of_states_mass_mₑ": 22, "effective_density_of_valence_states_at_300_K_per_cm3": 2.6e+21, "valence_top_at": "Γ", "distance_to_the_next_valence_band_of_its_spin_eV": 0.87, "distance_to_the_valence_top_of_the_other_spin_eV": 0.88}, "structure": {"cell": {"a": 12.574, "b": 7.263, "c": 7.347, "beta": 125}, "sites": [["Cs", "4i", 0.3873, 0, 0.665], ["Mg", "2a", 0, 0, 0], ["Mg", "4e", 0.25, 0.25, 0], ["V", "2c", 0, 0, 0.5], ["F", "4i", 0.0658, 0, 0.3292], ["F", "4i", 0.3172, 0, 0.0667], ["F", "8j", 0.1168, 0.183, 0.6693], ["F", "8j", 0.1254, 0.1927, 0.0679]], "relaxed_in": "r²SCAN+U (U = 1 eV on V)", "starting_structure": "a calculated one from the Alexandria database"}, "ground_state": {"method": "r²SCAN+U", "program": "dft", "energy_above_hull_meV_per_atom": 35, "magnetic_order": "ferromagnetic", "kind_of_order_is_decided_in_this_method": false}, "notes_on_the_results": {"notes": ["The conduction band comes within 0.02 eV of its bottom at the zone-boundary point k = (0.5, 0.5, −0.5) too.", "Electrons, whose edge lies at the zone-boundary point k = (1, 0, 0): 110 mₑ at 13° from the normal to the ab plane, 240 at 13° from a and 320 along b, with a harmonic mean of 180. Their band comes within 0.02 eV of that edge at the zone-boundary point k = (0.5, 0.5, −0.5), where the gap counts as direct. Their density-of-states mass, that of one band with both spins which would hold as many carriers as all their valleys do, is 22.2 mₑ. At the edge's own wavevector, the next band of its spin lies 0.05 eV higher. Among the states within 0.1 eV of the edge, that vertical distance falls to zero. The other spin's edge lies about 0.74 eV higher.", "The valence band comes within 0.02 eV of its top at the zone-boundary point k = (0.5, 0.5, −0.5) too.", "Holes, whose edge lies at Γ: 730 mₑ at 6° from the normal to the ab plane, 740 along b and 1400 at 6° from a, with a harmonic mean of 880. Their band comes within 0.02 eV of that edge at the zone-boundary point k = (0.5, 0.5, −0.5), where the gap counts as direct. Their density-of-states mass, that of one band with both spins which would hold as many carriers as all their valleys do, is 22.2 mₑ. At the edge's own wavevector, the next band of its spin lies 1.19 eV lower. Among the states within 0.1 eV of the edge, that vertical distance falls to about 0.87 eV. The other spin's edge lies about 0.88 eV lower.", "HSE06 puts the valence top at zone-boundary point k = (1, 0, 0), so the holes' masses may differ from these.", "The gap of these bands, 1.52 eV, is well under HSE06's, 3.43, but HSE06 can overstate the gaps of such compounds, so either may be the nearer.", "The remaining notes are on the crystal's structure and ground state.", "The crystal's structure is within 0.1 Å of space group R-3m.", "The crystal's relaxation began in space group R-3m with 18 atoms in the primitive cell, and didn't keep that symmetry.", "The magnetic order is undecided, since the lowest states are too close to rank with confidence. The spins lie 7.3 Å or more apart and hardly couple, so they would be paramagnetic at all but the lowest temperatures."], "on_the_method": {"known_error": "We have no test on magnets or on bands as narrow as its electrons' and holes', whose masses depend strongly on the functional and the U, and whose real carriers often hop as small polarons."}}, "run_times": {"this_property": ["r²SCAN+U single point with band energies, 4 runs (18 atoms, 144 k-points, spin-polarised): from 19 s (bands at 40 k-points) to 60 s (bands at 320 k-points) on 16 vCPUs (Intel Xeon), summing to 2.8 min.", "BoltzTraP2, band interpolation and Boltzmann transport (18 atoms, 3 bands, 57 irreducible k-points): 5 s on 4 vCPUs (Intel Xeon).", "Together these used 45 vCPU-minutes."]}}